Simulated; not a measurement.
{"formula": "HfZrC2", "space_group": "P4/mmm", "property": "lattice thermal conductivity", "of": {"temperature_K": 600}, "method": {"name": "the phonons' Boltzmann equation with three-phonon, four-phonon and isotope scattering but none by electrons, and wave-like tunnelling between branches, on forces from r²SCAN", "program": "The DFT code, phono3py 4.13 and FourPhonon 1.3, with our own scripts for the force constants", "known_error": "In our test on six metals, against the lattice's part in published calculations that have the electrons' scattering, three came within 15% and three were about 2 to 4 times too high, and four carbides and nitrides that we checked for their high values were 4 to 9 times too high."}, "notes": ["Hf and Zr are ordered here on sites with like surroundings, over which a real sample may mix them at random. The conductivity is the ordered model's. Scattering by disorder is left out, so the disordered alloy's may be several times lower, above all where it mixes unlike masses.", "The conductivity is a mean over directions, for the perfect lattice as it is at 0 K, whether or not that survives to this temperature.", "The force constants were fitted to the forces in 96 randomly displaced supercells, without the long-range forces of Born charges, which need a gap.", "In r²SCAN the crystal has no gap, or one of under 0.1 eV. Heat that electrons carry, which is most of a good metal's, is left out, and so is their scattering of phonons. In our test, InAs, InSb and black phosphorus, whose calculated gaps are under 0.1 eV, came within 13% of their measured conductivities. Cu, TiC and θ-TaN came within 15% of the lattice's part in published calculations that have that scattering, but W was 4 times as high. Al was about 2 to 3.5 times as high as published even without it.", "The strongest bonds set the cubic forces' share, which says little of a loosely held atom.", "The carriers' medians are weighted by the heat that each mode carries, and that of the free path needn't be the product of the other two. These medians follow whichever modes still carry the heat, so more scattering can raise them.", "Branches are counted from the lowest at each wavevector.", "The phonons' mesh has 3,757 wavevectors, and a listed mode's share of the heat is that of all its equivalent wavevectors together. The modes nearest Γ also stand for the longer waves that the mesh misses, so their shares, and those of the lowest frequencies, depend on the mesh.", "Tunnelling between branches is in the conductivity, and is left out of the shares of the heat and of the medians. Tunnelling isn't calculated again for any figure in grains, with one isotope or without four-phonon scattering.", "The grains' walls are taken to scatter every phonon.", "The heat capacity and the diffusivity too are the vibrations' alone.", "The supercells' electrons are smeared by 0.2 eV, which weakens any anomaly that comes from the Fermi surface.", "Wavevectors q are in the reciprocal axes of the conventional cell.", "The values leave out spin–orbit coupling."], "values": {"conductivity_W_per_m_K": 18, "conductivity_by_axis_W_per_m_K": {"a": 20, "b": 20, "c": 15}, "isotopically_pure_conductivity_W_per_m_K": 20, "conductivity_in_100_nm_grains_W_per_m_K": 13, "lattice_thermal_diffusivity_mm2_per_s": 6.1, "isochoric_heat_capacity_MJ_per_m3_K": 3.0, "heat_carriers": {"median_free_path_nm": 29, "median_speed_km_per_s": 3.2, "median_lifetime_ps": 11, "percent_of_heat_capacity_that_carries_half_the_heat": 3.6}, "frequency_below_which_heat_is_carried_cm-1": {"50%": 129, "90%": 295}, "percent_of_heat_by_frequency_cm-1": {"0 to 100": 37, "100 to 200": 33, "200 to 300": 20, "300 to 400": 0, "400 to 500": 2, "500 to 600": 6, "over 600": 1}, "percent_of_heat_by_branch": {"1": 16, "2": 24, "3": 23, "4": 9, "5": 14, "6": 4, "7 to 12": 10}, "modes_that_carry_the_most_heat": [{"branch": 3, "at": "q = (1/17, 0, 0)", "equivalent_wavevectors": 4, "frequency_cm-1": 41, "speed_km_per_s": 6.7, "lifetime_ps": 78, "percent_of_heat": 3.2}, {"branch": 3, "at": "q = (1/17, 0, 1/13)", "equivalent_wavevectors": 8, "frequency_cm-1": 55, "speed_km_per_s": 6.5, "lifetime_ps": 40, "percent_of_heat": 2.6}, {"branch": 1, "at": "q = (1/17, 0, 0)", "equivalent_wavevectors": 4, "frequency_cm-1": 25, "speed_km_per_s": 4.2, "lifetime_ps": 120, "percent_of_heat": 2.0}, {"branch": 2, "at": "q = (1/17, 1/17, 0)", "equivalent_wavevectors": 4, "frequency_cm-1": 37, "speed_km_per_s": 4.2, "lifetime_ps": 120, "percent_of_heat": 1.6}, {"branch": 2, "at": "q = (1/17, 1/17, 1/13)", "equivalent_wavevectors": 8, "frequency_cm-1": 43, "speed_km_per_s": 4.1, "lifetime_ps": 67, "percent_of_heat": 1.5}, {"branch": 3, "at": "q = (2/17, 0, 1/13)", "equivalent_wavevectors": 8, "frequency_cm-1": 86, "speed_km_per_s": 6.0, "lifetime_ps": 28, "percent_of_heat": 1.2}, {"branch": 3, "at": "q = (1/17, 1/17, 1/13)", "equivalent_wavevectors": 8, "frequency_cm-1": 67, "speed_km_per_s": 6.2, "lifetime_ps": 17, "percent_of_heat": 0.9}, {"branch": 1, "at": "q = (0, 0, 1/13)", "equivalent_wavevectors": 2, "frequency_cm-1": 23, "speed_km_per_s": 4.2, "lifetime_ps": 120, "percent_of_heat": 0.9}], "heat_capacity_weighted_anharmonic_linewidth_percent_of_frequency": 1.4, "cubic_forces_at_classical_thermal_displacements_percent_of_harmonic": 13, "four_phonon_percent_of_heat_carrying_phonons_scattering": 9, "tunnelling_percent_of_conductivity": 1}, "structure": {"cell": {"a": 3.306, "c": 4.676}, "sites": [["Hf", "1a", 0, 0, 0], ["Zr", "1d", 0.5, 0.5, 0.5], ["C", "1b", 0, 0, 0.5], ["C", "1c", 0.5, 0.5, 0]], "relaxed_in": "r²SCAN", "starting_structure": "a calculated one from the Materials Project"}, "ground_state": {"method": "r²SCAN", "program": "dft", "energy_above_hull_meV_per_atom": 5, "magnetic_order": "none"}, "notes_on_the_results": {"notes": ["The conductivity would be 11% higher without four-phonon scattering, and 1% lower in the relaxation-time approximation.", "Our own correction for the longest sound waves, which phono3py's mesh samples poorly, gives 7% of the conductivity.", "A separate calculation of its harmonic spectrum, by frozen waves, found no imaginary mode at its own wavevectors."]}, "run_times": {"this_property": ["Drawing of randomly displaced supercells: 1 s on 4 vCPUs (AMD EPYC).", "r²SCAN single point, 96 runs: from 7 s (16 atoms, 96 k-points) to 64 s (32 atoms, 60 k-points) on 16 vCPUs, summing to 35 min.", "r²SCAN single point, 4 runs (16 atoms): from 15 s (4×4×4 k-mesh) to 21 s (90 k-points) on 4 vCPUs (AMD EPYC), summing to 69 s.", "phono3py and FourPhonon, phonon Boltzmann transport with three-phonon scattering and randomly sampled four-phonon processes, after a fit of force constants to given forces (4 atoms, 3,757 three-phonon q-points): 2.9 min on 16 vCPUs (AMD EPYC).", "Together these used 10 vCPU-hours."]}}